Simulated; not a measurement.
{"formula": "Ta14NbAl", "space_group": "Cmmm", "property": "electric field gradients and quadrupole couplings", "method": {"name": "r²SCAN", "program": "dft", "known_error": "In our tests on 74 crystals, 83 quadrupole couplings of various elements lay typically 10% from the measured ones, and within 25% four times in five, though small ones can be far off."}, "notes": ["The gradients are for atoms at rest. Vzz is the tensor's principal value of largest size. A coupling is the size of eQVzz/h, for the isotope's tabulated quadrupole moment Q (Stone, IAEA, INDC(NDS)-0833, 2021). A site's number counts its element's sites in the structure's order.", "Spin–orbit coupling is left out, which can move the gradients at and beside Ta. In our tests it moved some heavy elements' by next to nothing, and Bi's in Bi₂Se₃ by over half."], "structure": {"cell": {"a": 6.561, "b": 9.358, "c": 9.318}, "sites": [["Ta", "2a", 0, 0, 0], ["Ta", "2b", 0.5, 0, 0], ["Ta", "4e", 0.25, 0.25, 0], ["Ta", "4f", 0.25, 0.25, 0.5], ["Ta", "8n", 0, 0.2462, 0.2494], ["Ta", "8o", 0.257, 0, 0.2519], ["Nb", "2c", 0.5, 0, 0.5], ["Al", "2d", 0, 0, 0.5]], "relaxed_in": "r²SCAN", "starting_structure": "a calculated one from the Alexandria database"}, "values": {"sites": {"Ta1": {"Vzz_1e21_V_per_m2": 3.56, "asymmetry": 0.75, "isotope": "181Ta", "quadrupole_coupling_size_MHz": 273, "highest_NQR_line_MHz": 54.9}, "Ta2": {"Vzz_1e21_V_per_m2": -3.37, "asymmetry": 0.45, "isotope": "181Ta", "quadrupole_coupling_size_MHz": 258, "highest_NQR_line_MHz": 54.2}, "Ta3": {"Vzz_1e21_V_per_m2": 3.03, "asymmetry": 0.74, "isotope": "181Ta", "quadrupole_coupling_size_MHz": 232, "highest_NQR_line_MHz": 46.9}, "Ta4": {"Vzz_1e21_V_per_m2": 12.1, "asymmetry": 0.31, "isotope": "181Ta", "quadrupole_coupling_size_MHz": 928, "highest_NQR_line_MHz": 197}, "Ta5": {"Vzz_1e21_V_per_m2": 8.46, "asymmetry": 0.06, "isotope": "181Ta", "quadrupole_coupling_size_MHz": 649, "highest_NQR_line_MHz": 139}, "Ta6": {"Vzz_1e21_V_per_m2": 6.38, "asymmetry": 0.47, "isotope": "181Ta", "quadrupole_coupling_size_MHz": 489, "highest_NQR_line_MHz": 102}, "Nb": {"Vzz_1e21_V_per_m2": 7.24, "asymmetry": 0.26, "isotope": "93Nb", "quadrupole_coupling_size_MHz": 56.0, "highest_NQR_line_MHz": 9.28}, "Al": {"Vzz_1e21_V_per_m2": 0.23, "asymmetry": 0.24, "Vzz_axis": "along c", "isotope": "27Al", "quadrupole_coupling_size_MHz": 0.798, "highest_NQR_line_MHz": 0.237}}}, "ground_state": {"method": "r²SCAN", "program": "dft", "energy_above_hull_meV_per_atom": 39, "magnetic_order": "none"}, "notes_on_the_results": {"notes": ["By Löwdin's projections, Al's p orbital along the axis of Vzz holds 0.89 electrons, and the two across it 0.89 each on average. These counts move charge from anions to cations, so they compare only between sites with like neighbours, and to about 0.03 electron. In our tests an imbalance of under 0.2 electron followed the gradient poorly.", "At Ta1, Ta2, Ta3, Ta4, Ta5, Ta6 and Nb, a coarser mesh of k-points may change the gradient by up to a quarter, or by 0.04 × 10²¹ V/m² where it is small."]}, "run_times": {"this_property": ["r²SCAN single point with electric field gradients, 2 runs (16 atoms): 12 s (360 k-points) and 18 s (847 k-points) on 16 vCPUs (AMD EPYC).", "r²SCAN single point (16 atoms, 800 k-points): 46 s on 16 vCPUs (AMD EPYC).", "Together these used 20 vCPU-minutes."]}}